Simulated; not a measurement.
{"formula": "CaPdP2O7", "space_group": "Imma", "property": "Bader charges", "method": {"name": "r²SCAN, with Bader's analysis of the density", "program": "our DFT code", "known_error": "In our tests on over 100 crystals, our DFT code's and VASP's mean charges of an element differed by 0.01 e in the median, and by about 0.3 e at most, in perchlorates, where our DFT code's match a calculation with all the electrons."}, "notes": ["Sites are numbered by element in the order of the structure's list, and are given only where an element's atoms differ by 0.05 e or more.", "A Bader charge is not an oxidation state: in a salt it's usually smaller, and in an alloy it also counts how the atoms share the space.", "Our own script averages the atoms' charges, and gives any maximum of the density on a bond between two like atoms of a non-metal or metalloid to those atoms."], "caution": "The crystal's structure or ground state is in some doubt; see the notes after the results.", "values": {"mean_charges_e": {"Ca": 1.71, "Pd": 0.94, "P": 3.87, "O": -1.48}, "charges_of_unlike_sites_e": {"O1": -1.6, "O2": -1.55, "O3": -1.42}, "mean_basin_volumes_Å3": {"Ca": 12.5, "Pd": 15.6, "P": 2.8, "O": 14.9}}, "structure": {"cell": {"a": 5.874, "b": 12.962, "c": 7.26}, "sites": [["Ca", "4a", 0, 0, 0], ["Pd", "4c", 0.25, 0.25, 0.25], ["P", "8h", 0, 0.1398, 0.5616], ["O", "4e", 0, 0.25, 0.6633], ["O", "8h", 0, 0.0574, 0.7031], ["O", "16j", 0.2191, 0.1374, 0.4434]], "relaxed_in": "r²SCAN", "starting_structure": "a calculated one from the Materials Cloud three-dimensional crystals database, as copied in the data set Massive Atomic Diversity"}, "ground_state": {"method": "r²SCAN", "program": "our DFT code", "energy_above_hull_meV_per_atom": 0, "magnetic_order": "none"}, "notes_on_the_results": {"notes": ["The remaining notes are on the crystal's structure and ground state.", "In our tests on compounds of Rh, Ir, Pd, Pt or Au with oxygen or a halogen, so narrow a gap in r²SCAN was typically 45 to 65% narrower than HSE06's, which may itself be too wide."]}, "run_times": {"this_property": ["Our DFT code, r²SCAN single point with Bader charges (22 atoms, 135 k-points): 19 s on 4 vCPUs (AMD EPYC)."]}}